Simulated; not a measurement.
{"formula": "SnI2O6F2", "space_group": "P2_1", "property": "lattice thermal conductivity", "of": {"temperature_K": 300}, "method": {"name": "the phonons' Boltzmann equation with three-phonon, four-phonon and isotope scattering, and wave-like tunnelling between branches, on forces from r²SCAN+rVV10", "program": "The DFT code, phono3py 4.13 and FourPhonon 1.3, with our own scripts for the force constants", "known_error": "In our test of r²SCAN+rVV10 near 300 K on 14 crystals of layers or chains, and none of molecules, it was typically a factor of 1.4 from the measured value, and mostly too high."}, "notes": ["The conductivity is a mean over directions, for the perfect lattice as it is at 0 K, whether or not that survives to this temperature.", "The force constants were fitted to the forces in 142 randomly displaced supercells, with Born charges found by perturbation theory with r²SCAN.", "Across weak bonds the value is the least sure: in three layered crystals, other random supercells moved it by 11 to 24%, and the ratio of the best direction to the worst by up to 37%.", "The strongest bonds set the cubic forces' share, which says little of a loosely held atom.", "The carriers' medians are weighted by the heat that each mode carries, and that of the free path needn't be the product of the other two. These medians follow whichever modes still carry the heat, so more scattering can raise them.", "The carriers' speed along a direction is only its part that way, and the figures that name no direction are of the mean.", "Branches are counted from the lowest at each wavevector.", "The phonons' mesh has 315 wavevectors, and a listed mode's share of the heat is that of all its equivalent wavevectors together. The modes nearest Γ also stand for the longer waves that the mesh misses, so their shares, and those of the lowest frequencies, depend on the mesh.", "Tunnelling between branches is in the conductivity, and is left out of the shares of the heat and of the medians.", "An element's sites are numbered in the order in which the structure lists them.", "Wavevectors q are in the reciprocal axes of the conventional cell.", "The values leave out spin–orbit coupling.", "The remaining notes are on the crystal's structure and ground state.", "The gap in r²SCAN+rVV10 is typically 20 to 30% too narrow, by our tests."], "structure": {"cell": {"a": 5.421, "b": 9.868, "c": 6.157, "beta": 104.79}, "sites": [["Sn", "2a", 0.1947, 0, 0.289], ["I", "2a", 0.1966, 0.3885, 0.358], ["I", "2a", 0.4115, 0.619, 0.0592], ["O", "2a", 0.0512, 0.8741, 0.4869], ["O", "2a", 0.1393, 0.5667, 0.2856], ["O", "2a", 0.1402, 0.607, 0.8092], ["O", "2a", 0.3463, 0.1349, 0.1058], ["O", "2a", 0.4628, 0.4025, 0.6116], ["O", "2a", 0.4769, 0.4412, 0.1241], ["F", "2a", 0.0978, 0.8634, 0.0479], ["F", "2a", 0.2931, 0.1363, 0.5338]], "relaxed_in": "r²SCAN+rVV10", "starting_structure": "a measured one from the Crystallography Open Database"}, "values": {"conductivity_W_per_m_K": 2.9, "conductivity_by_axis_W_per_m_K": {"a": 3.9, "b": 1.2, "c": 3.4}, "principal_conductivities_W_per_m_K": [1.2, 3.2, 4.3], "isotopically_pure_conductivity_W_per_m_K": 2.9, "conductivity_in_100_nm_grains_W_per_m_K": 2.3, "conductivity_by_axis_within_one_100_nm_grain_W_per_m_K": {"a": 3.1, "b": 0.83, "c": 2.7}, "frequency_below_which_heat_is_carried_in_100_nm_grains_cm-1": {"50%": 50, "90%": 211}, "percent_of_heat_by_the_lowest_three_branches_in_100_nm_grains": 52, "lattice_thermal_diffusivity_mm2_per_s": 1.3, "isochoric_heat_capacity_MJ_per_m3_K": 2.22, "heat_carriers": {"median_free_path_nm": 22, "median_speed_km_per_s": 2.0, "median_lifetime_ps": 9.8, "percent_of_heat_capacity_that_carries_half_the_heat": 1.3}, "heat_carriers_along_the_best_direction": {"median_speed_km_per_s": 1.8, "median_lifetime_ps": 8.6, "percent_of_heat_capacity_that_carries_half_the_heat": 0.9}, "heat_carriers_along_the_worst_direction": {"median_speed_km_per_s": 1.3, "median_lifetime_ps": 18, "percent_of_heat_capacity_that_carries_half_the_heat": 0.25}, "frequency_below_which_heat_is_carried_cm-1": {"50%": 43, "90%": 174}, "percent_of_heat_by_frequency_cm-1": {"0 to 50": 59, "50 to 100": 23, "100 to 150": 5, "150 to 200": 4, "200 to 250": 2, "250 to 300": 2, "over 300": 5}, "percent_of_heat_by_branch": {"1": 21, "2": 21, "3": 18, "4": 9, "5": 9, "6": 4, "7 to 66": 18}, "modes_that_carry_the_most_heat": [{"branch": 3, "at": "q = (1/9, 1/5, 0)", "equivalent_wavevectors": 4, "frequency_cm-1": 35, "speed_km_per_s": 3.8, "lifetime_ps": 18, "percent_of_heat": 2.5}, {"branch": 3, "at": "q = (1/9, 0, 0)", "equivalent_wavevectors": 2, "frequency_cm-1": 31, "speed_km_per_s": 4.4, "lifetime_ps": 22, "percent_of_heat": 2.3}, {"branch": 3, "at": "q = (0, 0, 1/7)", "equivalent_wavevectors": 2, "frequency_cm-1": 33, "speed_km_per_s": 4.3, "lifetime_ps": 18, "percent_of_heat": 2.1}, {"branch": 2, "at": "q = (1/9, 0, 0)", "equivalent_wavevectors": 2, "frequency_cm-1": 21, "speed_km_per_s": 2.9, "lifetime_ps": 39, "percent_of_heat": 1.9}, {"branch": 2, "at": "q = (1/9, 1/5, 0)", "equivalent_wavevectors": 4, "frequency_cm-1": 23, "speed_km_per_s": 2.7, "lifetime_ps": 24, "percent_of_heat": 1.8}, {"branch": 2, "at": "q = (1/9, 0, −1/7)", "equivalent_wavevectors": 2, "frequency_cm-1": 20, "speed_km_per_s": 2.3, "lifetime_ps": 46, "percent_of_heat": 1.5}, {"branch": 2, "at": "q = (0, 0, 1/7)", "equivalent_wavevectors": 2, "frequency_cm-1": 21, "speed_km_per_s": 2.9, "lifetime_ps": 27, "percent_of_heat": 1.5}, {"branch": 3, "at": "q = (0, 1/5, 0)", "equivalent_wavevectors": 2, "frequency_cm-1": 21, "speed_km_per_s": 2.6, "lifetime_ps": 40, "percent_of_heat": 1.5}], "heat_capacity_weighted_anharmonic_linewidth_percent_of_frequency": 2.2, "cubic_forces_at_classical_thermal_displacements_percent_of_harmonic": 15, "four_phonon_percent_of_heat_carrying_phonons_scattering": 6, "tunnelling_percent_of_conductivity": 9}, "ground_state": {"method": "r²SCAN+rVV10", "program": "dft", "energy_above_hull_meV_per_atom": 0, "magnetic_order": "none"}, "notes_on_the_results": {"notes": ["The direction of the lowest principal value lies along b.", "The conductivity would be 6% higher without four-phonon scattering, and 2% lower in the relaxation-time approximation.", "Our own correction for the longest sound waves, which phono3py's mesh samples poorly, gives 12% of the conductivity.", "The grains' walls are taken to scatter every phonon. The conductivity in grains includes 0.27 W/(m K) of tunnelling, which was calculated again with the walls' scattering added to the modes' widths. The values by axis within one grain include tunnelling.", "Tunnelling isn't calculated again for the mean values without four-phonon scattering and with one isotope of each element, but is held at 0.27 W/(m K).", "By the fitted force constants, the lowest optical mode at Γ is 36 cm⁻¹, moving the atoms mostly along a, with 50% of its kinetic energy on I (28% on I1 and 22% on I2), 25% on Sn and 20% on O; and the lowest mode of the waves that double the cell, at q = (0, 1/2, 0), is 22 cm⁻¹, with 51% of its kinetic energy on I (27% on I1 and 24% on I2), 24% on Sn and 19% on O. Under 40 cm⁻¹ the fit can be off by tens of cm⁻¹, and can hide a weak instability. A mode can be low because its atoms are heavy, so these shares needn't show which atom is held most loosely.", "A separate calculation of its harmonic spectrum, by frozen waves, found no imaginary mode at its own wavevectors."]}, "run_times": {"this_property": ["Drawing of randomly displaced supercells: 4 s on 4 vCPUs (Intel Xeon).", "r²SCAN+rVV10 single point, 146 runs: from 4 s (66 atoms, 4 k-points) to 48 s (110 atoms, 6 k-points) on 16 vCPUs, summing to 39 min.", "r²SCAN DFPT permittivity and Born charges with their ground state (22 atoms, 32 k-points, further k-points of its own for the field's response): 12 s on 16 vCPUs (AMD EPYC).", "phono3py and FourPhonon, phonon Boltzmann transport with three-phonon scattering and randomly sampled four-phonon processes, after a fit of force constants to given forces (22 atoms, 315 three-phonon q-points): 18 min on 16 vCPUs (AMD EPYC).", "Together these used 15 vCPU-hours."]}}